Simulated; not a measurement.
{"formula": "CuMoO4", "space_group": "P-1", "property": "dielectric response", "method": {"name": "PBEsol+U (U = 7 eV on Cu and 4.38 eV on Mo) perturbation theory, at 0 K, in its magnetic order", "program": "dft", "known_error": "In our tests of PBEsol on magnetic insulators, nearly all with a U, the electronic permittivity was typically 17% above the measured one (17 crystals, whose mean errors ran from 5 to 40%), and the static one typically 15% off, mostly too high, and at worst by about 43% (19, many measured at room temperature)."}, "notes": ["The indices and the reflectance, at normal incidence, hold well below the gap and above the vibrations, and the polarisability is by Clausius and Mossotti's relation. A single permittivity is a mean over directions, and the single index and the reflectance follow from the mean electronic permittivity. The principal indices are listed lowest first, and the birefringence is their spread.", "Tensors have x along a and y in the plane of a and b, and a Born tensor is that of the atom at its site's listed position, with a row for each direction of the field. An element's sites are numbered in the structure's order.", "The listed frequencies are harmonic, at Γ and transverse, with each degenerate set given once. Stability away from Γ wasn't calculated.", "The remaining notes are on the crystal's structure and ground state.", "A non-collinear magnetic order, of which none was calculated, may be lower.", "r²SCAN can choose the wrong magnetic order, or give one to a crystal that really has none."], "caution": "The crystal's structure or ground state is in some doubt; see the notes after the results.", "structure": {"cell": {"a": 4.743, "b": 4.86, "c": 5.881, "alpha": 88.53, "beta": 80.57, "gamma": 86.95}, "sites": [["Cu", "2i", 0.011, 0.2476, 0.3465], ["Mo", "2i", 0.464, 0.2565, 0.8247], ["O", "2i", 0.2337, 0.9027, 0.3795], ["O", "2i", 0.2482, 0.4317, 0.6466], ["O", "2i", 0.2807, 0.9543, 0.9085], ["O", "2i", 0.2885, 0.4261, 0.1225]], "relaxed_in": "r²SCAN", "starting_structure": "a measured one from the Crystallography Open Database"}, "values": {"static_permittivity": 17.1, "electronic_permittivity": 6.6, "ionic_permittivity": 10.5, "refractive_index": 2.57, "principal_refractive_indices": [2.279, 2.677, 2.728], "birefringence": 0.448, "reflectance_below_the_gap": 0.193, "electronic_polarisability_Å3_per_formula_unit": 10.4, "static_permittivity_tensor": [[14.6, -1.2, 0.7], [-1.2, 20.2, 2.3], [0.7, 2.3, 16.5]], "electronic_permittivity_tensor": [[6.41, -0.5, -1.0], [-0.5, 7.03, -0.34], [-1.0, -0.34, 6.36]], "born_charges_e": [{"site": "Cu", "mean": 2.63, "tensor": [[2.93, -0.27, -0.43], [-0.26, 2.41, -0.19], [-0.34, -0.42, 2.55]]}, {"site": "Mo", "mean": 6.25, "tensor": [[5.06, -0.49, -0.57], [-0.49, 7.53, -0.22], [-0.46, 0.43, 6.16]]}, {"site": "O1", "mean": -2.37, "tensor": [[-2.45, 0.94, 1.59], [1.11, -1.92, -0.66], [1.64, -0.76, -2.75]]}, {"site": "O2", "mean": -2.11, "tensor": [[-2.35, 1.3, -1.31], [1.31, -2.05, 0.76], [-1.31, 0.8, -1.93]]}, {"site": "O3", "mean": -2.0, "tensor": [[-1.39, -0.58, 0.03], [-0.74, -3.1, 1.14], [0.05, 0.69, -1.53]]}, {"site": "O4", "mean": -2.39, "tensor": [[-1.81, -0.89, 0.68], [-0.92, -2.87, -0.84], [0.42, -0.75, -2.49]]}], "infrared_active_frequencies_cm-1": [110, 172, 214, 243, 274, 302, 329, 351, 381, 454, 511, 545, 660, 751, 865], "permittivity_that_each_adds": [2.3, 0.59, 1.95, 0.39, 0.35, 0.39, 0.12, 0.66, 0.04, 0.74, 0.48, 1.01, 0.68, 0.71, 0.14], "other_optical_frequencies_cm-1": [97, 140, 160, 178, 205, 221, 270, 298, 317, 353, 384, 408, 435, 523, 656, 705, 796, 880], "highest_polar_longitudinal_frequency_cm-1": 924}, "ground_state": {"method": "r²SCAN", "program": "dft", "energy_above_hull_meV_per_atom": 0, "magnetic_order": "antiferromagnetic"}, "notes_on_the_results": {"notes": ["Perturbation theory here doesn't take r²SCAN with spin, so the crystal was relaxed again in PBEsol+U, with a U of 7 eV on Cu and 4.38 eV on Mo. These results are for that crystal, and the structure that is given is the one from which it began. The new cell is the same size, and its gap on the k-mesh is 1.68 eV.", "Of the 10.5 that the ions add to the mean permittivity, 2.30 comes from the vibration at 110 cm⁻¹ (kinetic energy 68% Cu, 16% O and 16% Mo), 1.95 from that at 214 cm⁻¹ (81% O and 11% Cu) and 1.01 from that at 545 cm⁻¹ (91% O). The polar vibrations' mean frequency, weighted by what each adds and taken over inverse squares, is 192 cm⁻¹.", "The lowest optical vibration's kinetic energy is 86% Cu, and the highest one's 91% O.", "The structure's symmetry forbids piezoelectricity.", "The remaining notes are on the crystal's structure and ground state.", "Without a U, the gap in r²SCAN of a compound with moments on an open d shell can be several times too narrow."]}, "run_times": {"this_property": ["PBEsol+U single point, 4 runs (24 atoms, spin-polarised): from 9 s (24 k-points, light settings) to 15 s (36 k-points) on 4 vCPUs (AMD EPYC), summing to 47 s.", "PBEsol+U single point (24 atoms, 160 k-points, spin-polarised): 18 s on 16 vCPUs (AMD EPYC).", "PBEsol+U search for the lowest filling of the orbitals, 2 runs (24 atoms, 12 k-points, spin-polarised, light settings): 6 to 14 s each on 4 vCPUs (AMD EPYC).", "PBEsol+U relaxation (24 atoms, 36 k-points, spin-polarised, 11 steps): 49 s on 16 vCPUs (AMD EPYC).", "PBEsol+U single point with band energies, 2 runs (24 atoms, 160 k-points, spin-polarised): 19 s (bands at 38 k-points) and 32 s (bands at 155 k-points) on 16 vCPUs (AMD EPYC).", "PBEsol+U DFPT Γ-point phonons, permittivity and Born charges with their ground state (24 atoms, 60 k-points, 144-point k-mesh for the field's response in a reduced basis, spin-polarised): 43 min on 16 vCPUs (AMD EPYC).", "Together these used 12 vCPU-hours."]}}